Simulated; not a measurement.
{"material": "amorphous Si₆₀H₂₇C₁₃ at 1.908 g/cm³", "nominal_atomic_percent": {"C": 13.0, "H": 27.0, "Si": 60.0}, "how_its_cells_were_made": "Learned potentials (NEPs) cooled 6 melts of about 123 atoms (starting temperature 2700 to 3200 K) at 5.9 to 110 K/ps, at the stated density. Of several coolings of each, the amorphous one of lowest energy was annealed by the learned potential PET-MAD. The amorphous ones were 6 from NEP89. VASP, in r²SCAN+rVV10 without spin, then relaxed each glass's atoms at 0 K. Springs hindered gas molecules from forming while it was hot. The density is an input. So fast a quench leaves far more dangling bonds than a real film has, and the composition may really crystallise or unmix.", "caution": "Some of these results are doubtful; see the notes after them.", "remarks": ["Some of these results are doubtful; see the notes after them."], "cell": "Number 2 of 6. One cell's values scatter about the glass's.", "atoms_in_the_cell": {"C": 16, "H": 32, "Si": 72}, "structure": {"method": "A learned potential's quench, last relaxed in r²SCAN+rVV10 by our DFT code.", "cubic_cell_side_angstrom": 12.504, "positions_angstrom": {"C": [[4.58, 2.19, 12.49], [0.84, 12.21, 7.04], [5.67, 11.99, 8.34], [6.77, 4.04, 11.28], [6.0, 1.05, 3.96], [7.77, 10.7, 1.08], [8.54, 1.74, 0.18], [8.75, 12.14, 9.51], [2.78, 10.68, 4.13], [5.54, 1.39, 0.93], [0.08, 0.69, 2.92], [6.68, 1.37, 10.59], [1.23, 1.83, 11.1], [6.9, 12.27, 3.74], [7.76, 11.46, 12.45], [0.48, 2.43, 9.92]], "H": [[3.87, 10.73, 4.05], [2.44, 11.5, 4.77], [6.15, 11.27, 7.64], [4.97, 0.55, 1.35], [6.89, 11.7, 4.69], [12.26, 3.19, 10.26], [6.65, 4.62, 12.2], [0.19, 0.17, 1.97], [1.89, 11.97, 7.26], [0.77, 12.5, 5.99], [12.39, 1.67, 9.4], [3.95, 12.09, 6.24], [9.45, 1.14, 0.02], [1.84, 2.59, 11.59], [4.14, 3.05, 0.5], [11.86, 1.5, 2.82], [1.89, 1.02, 10.78], [2.34, 10.8, 3.14], [1.9, 3.04, 1.13], [4.94, 0.76, 3.96], [3.6, 1.29, 7.89], [8.46, 9.85, 1.1], [9.46, 0.45, 9.73], [9.16, 11.6, 8.65], [9.63, 11.91, 3.01], [0.18, 12.02, 10.11], [0.54, 1.42, 11.85], [0.57, 0.56, 7.66], [1.04, 1.09, 3.24], [12.23, 12.48, 3.67], [3.76, 1.54, 12.2], [1.83, 1.88, 5.67]], "Si": [[4.65, 0.53, 7.15], [7.9, 1.71, 7.25], [8.55, 5.33, 5.74], [4.16, 7.49, 1.49], [11.95, 5.91, 4.81], [11.13, 2.71, 6.08], [3.22, 5.56, 10.48], [8.27, 7.38, 0.16], [2.28, 9.0, 4.86], [1.61, 3.3, 8.65], [11.43, 6.46, 11.98], [11.76, 5.04, 1.28], [12.25, 10.74, 7.4], [10.65, 9.7, 10.92], [8.36, 6.28, 2.25], [4.85, 9.64, 0.76], [6.99, 0.67, 12.34], [9.48, 8.7, 7.36], [1.57, 4.44, 1.52], [4.99, 10.77, 9.65], [10.12, 10.86, 6.36], [3.56, 10.88, 11.61], [9.73, 4.3, 2.28], [3.92, 3.61, 9.28], [9.27, 6.3, 10.86], [3.58, 9.01, 9.05], [8.78, 7.49, 4.34], [8.62, 10.87, 10.85], [2.71, 5.02, 3.49], [6.0, 6.54, 2.66], [3.54, 8.32, 6.71], [8.49, 2.33, 1.98], [1.06, 7.6, 12.01], [6.15, 4.24, 5.63], [9.57, 0.75, 5.87], [7.21, 8.39, 7.85], [6.66, 8.56, 3.91], [10.54, 9.28, 4.53], [4.83, 4.93, 7.48], [7.56, 5.0, 9.88], [1.88, 9.39, 10.62], [2.49, 7.39, 3.16], [8.72, 0.46, 3.56], [11.34, 9.05, 2.34], [6.15, 2.35, 2.52], [10.25, 4.49, 7.57], [12.1, 6.86, 2.69], [6.2, 6.43, 8.66], [1.5, 4.97, 5.44], [8.73, 3.31, 8.82], [10.4, 8.41, 0.33], [5.12, 4.48, 3.49], [8.04, 2.64, 11.09], [10.28, 4.26, 4.53], [2.82, 6.09, 7.02], [6.93, 9.52, 10.0], [1.01, 2.9, 6.39], [4.74, 7.31, 10.24], [7.12, 0.45, 9.06], [0.12, 9.11, 5.76], [1.45, 5.64, 8.89], [10.24, 7.9, 9.45], [11.69, 6.26, 8.51], [5.43, 2.74, 10.89], [1.04, 8.6, 1.68], [5.74, 8.62, 6.07], [12.5, 10.57, 9.79], [6.52, 10.67, 2.49], [2.7, 6.05, 0.17], [6.08, 1.88, 5.76], [11.37, 7.36, 6.52], [6.22, 8.3, 11.85]]}}, "density": {"method": "It's an input.", "g_per_cm3": 1.91}, "pressure": {"method": "The static pressure at that density, in r²SCAN+rVV10 by our DFT code.", "known_error": "It was within 1.5 GPa of VASP's in 19 films. It depends on the quench, and isn't a prediction of a deposited film's stress.", "gpa": -1.5}, "thermal_conductivity": {"method": "Calculated by the harmonic theory of Allen and Feldman, in r²SCAN+rVV10 without spin, by our plane-wave PAW DFT code. That relaxed the cell's atoms again at its volume, to 0.003 eV/Å, and found its force constants by perturbation theory, at 500 eV and the k-point (¼, ¼, ¼). They were interpolated to 4×4×4 wavevectors. The long-ranged forces of the Born charges are left out in this cell, where the filled and empty levels at that k-point, which may be a defect's, lie within 0.5 eV, and the levels there are smeared by 0.05 eV. A mode's diffusivity sums its couplings to the others by the heat flux, and we gave that sum's delta function a Gaussian's standard deviation of 1.1 meV, which is four spacings of the lower half of the modes. The modes have Bose–Einstein statistics, and the structure is frozen at every temperature. Anharmonicity, the long free paths of sound waves, any electrons' heat and a film's interfaces are left out.", "known_error": "It failed its check, and can read far too low. For 17 films of silicon nitride, silicon and carbon at room temperature, it gave a median 0.7 of the measured value, and 0.4 to 1.0 for eight in ten. It told them apart no better than one constant does. Hydrogenated silicon came out at a third of the measured value, and a bulk diamond-like carbon at under a tenth. Three carbon films read 0.8 to 1.5 at room temperature, and 0.4 to 0.9 at 100 K.", "cautions": ["Some of these results are doubtful; see the notes after them."], "at_300_k_w_per_m_k": 0.518, "along_x_y_and_z_at_300_k_w_per_m_k": [0.511, 0.416, 0.626], "by_temperature_w_per_m_k": {"100 K": 0.326, "150 K": 0.417, "200 K": 0.469, "250 K": 0.499, "300 K": 0.518, "400 K": 0.539, "500 K": 0.549, "600 K": 0.555}, "notes_on_the_results": {"cautions": ["In this cell, halving or doubling the Gaussian changes the value at 100 K by 12%."]}}, "notes_on_the_results": {"caution": ["Some or all of this glass's cells have partly unmixed, into domains about as wide as a cell. So the values can depend on the cell's size, and needn't be a uniform glass's."], "remarks": ["The cells together hold free molecules, which a real film might lose: 7 CH4."]}, "run_times": ["r²SCAN+rVV10 relaxation, perturbation theory and Allen–Feldman sums in our DFT code (120 atoms): 2,035 s on 16 vCPUs (AMD EPYC)."]}